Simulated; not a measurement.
{"formula": "ZrS2", "space_group": "P-3m1", "property": "the electronic permittivity and Born charges in a chosen functional, on the same structure", "method": {"name": "the electrons' response, starting from the crystal as relaxed in r²SCAN+rVV10", "program": "our DFT code", "settings": {"functional": "pbesol"}, "run_in": "PBEsol", "as_run": ["Our DFT code calculated the response to a field by perturbation theory in PBEsol, on the structure from r²SCAN+rVV10."], "by_quantity": ["birefringence: PBEsol, on the structure from r²SCAN+rVV10, of the electrons alone, at long wavelengths; in size", "electronic permittivity: PBEsol, on the structure from r²SCAN+rVV10", "refractive index: PBEsol, on the structure from r²SCAN+rVV10, of the electrons alone, at long wavelengths"], "in_general": "Perturbation theory in the chosen functional, with no U, gives the electrons' response to a uniform field, with local fields and exchange and correlation. The structure and magnetic order stay the ground state's, so a difference between functionals is the electrons' alone. Against about 20 crystals' measurements, the mean permittivity in PBEsol was typically 10% high, in r²SCAN 4% high and in HSE06 2% off, more at narrow gaps. Our DFT code, or in a repeat VASP, gives the permittivity and the Born charges, and our own scripts impose the crystal's symmetry and the charges' sum rule, and take square roots for the indices."}, "notes": ["Our DFT code calculated the response to a field by perturbation theory in PBEsol, on the structure from r²SCAN+rVV10."], "values": {"electronic_permittivity_in_PBEsol": 9.65, "refractive_index_in_PBEsol": 3.106, "birefringence_in_PBEsol": 1.01}, "structure": {"cell": {"a": 3.674, "c": 5.86}, "sites": [["Zr", "1a", 0, 0, 0], ["S", "2d", "1/3", "2/3", 0.2462]], "relaxed_in": "r²SCAN+rVV10", "starting_structure": "a calculated one from the Materials Project"}, "notes_on_the_results": {"notes": ["Electronic permittivity ε∞, with the ions held: 11.60 in the plane of a and b and 5.74 along c, with a mean of 9.65. Well below the gap and above the vibrations, the mean gives a refractive index of 3.106, and the birefringence is 1.010, with the lower index for a field along c.", "Born charges in e, as means over directions: Zr +5.30 (principal values +1.91, +6.99 and +6.99), S −2.65 (principal values −3.50, −3.50 and −0.96)."]}, "run_times": {"this_calculation": ["Our DFT code, PBEsol single point (3 atoms, 288 k-points): 1 s on 4 vCPUs (Intel Xeon).", "Our DFT code, PBEsol DFPT permittivity and Born charges with their ground state (3 atoms, 288 k-points, 1,120-point non-uniform k-mesh for the field's response in a reduced basis): 49 s on 4 vCPUs (Intel Xeon).", "Together these used 3.3 vCPU-minutes."]}}